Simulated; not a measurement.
{"formula": "BiSe2", "space_group": "C2/m", "property": "large polarons", "method": {"name": "r²SCAN+rVV10, by Fröhlich's model and Feynman's solution of it, from the band masses, the Born charges and the vibrations at Γ, with the response to a field in r²SCAN", "program": "dft", "known_error": "In our tests on six simple semiconductors and halides, the electrons' coupling lay within 20% of the value that follows from measurements in five (listed by Devreese, arXiv:cond-mat/0004497) and was half of it in CuCl (whose measured phonon we took from memory), and holes, edges of d or f bands and compounds of Pb, Bi or Po weren't tested."}, "notes": ["Spin–orbit coupling is left out. Where an edge is made of the levels of Bi or Se, other than s levels, it can change that carrier's mass severalfold, and the other values change with the mass.", "Masses are in electron masses, at the polar phonons' energy from each band edge, and α is the Fröhlich coupling. The model leaves out short-range forces, which can trap a carrier whatever its α.", "Here k is in the reciprocal vectors of the cell that is given.", "The remaining notes are on the crystal's structure and ground state.", "A crystal with this formula and space group has been made, but this one began from another, predicted structure, and needn't have the same arrangement of atoms.", "The ground state's two gaps alone don't show whether spin–orbit coupling has inverted the bands.", "Without spin–orbit coupling, the gap in r²SCAN+rVV10 of a compound of Pb, Bi or Po can be far wider than the real one, as it is in PbTe and Bi₂Te₃.", "With spin–orbit coupling a gap in r²SCAN+rVV10 is usually too narrow, unless the bands are inverted, so it needn't be nearer the real one than the gap without."], "caution": "Some of these results are doubtful; see the notes after them.", "structure": {"cell": {"a": 10.944, "b": 4.174, "c": 9.276, "beta": 127.7}, "sites": [["Bi", "4i", 0.0419, 0, 0.3251], ["Se", "4i", 0.3126, 0, 0.3795], ["Se", "4i", 0.4181, 0, 0.0426]], "relaxed_in": "r²SCAN+rVV10", "starting_structure": "a calculated one from the Alexandria database"}, "values": {"electron_frohlich_coupling": 0.508, "electron_polaron_binding_meV": 8.1, "electron_polaron_mass_m_e": 0.18, "hole_frohlich_coupling": 0.795, "hole_polaron_binding_meV": 13, "hole_polaron_mass_m_e": null, "mean_longitudinal_polar_phonon_meV": 16}, "ground_state": {"method": "r²SCAN+rVV10", "program": "dft", "energy_above_hull_meV_per_atom": 41, "magnetic_order": "none"}, "notes_on_the_results": {"notes": ["ε∞ is 15.44 and ε₀ is 48.9, and 1/ε∞ − 1/ε₀, as a mean over directions, is 0.0398. The longitudinal polar modes that screen most lie between 10 and 23 meV.", "Electrons, at a point near k = (1, 0.35, −0.5): the conductivity mass is 0.16, and α uses ⟨√m⟩² = 0.18. Summed over the polar modes, α is 0.51, and with a mean phonon of 16 meV the length √(ħ/2mω) is 36.4 Å. The polaron is bound by 8.1 meV, and its mass is 0.18. By direction and band, the masses run from about 0.099 to 0.33 or more, so one mass stands for them only roughly.", "Holes, at a point near k = (1, 0.38, −0.5): the conductivity mass is 0.36, and α uses ⟨√m⟩² = 0.53. Summed over the polar modes, α is 0.79, and with a mean phonon of 16 meV the length √(ħ/2mω) is 21.1 Å. The polaron is bound by 12.9 meV, and its mass is 0.45. With the band's anisotropy, the coupling adds to the polaron's mass, to first order, as α = 1.26 would in a round band. By direction and band, the masses run from about 0.14 to 6.2 or more, so one mass stands for them only roughly. The conductivity mass and the polaron's mass are unsure, since they depend on how the band is interpolated and averaged between the calculated directions. So the polaron's mass counts as no value.", "Each band within 0.12 eV of an edge is calculated out to 0.4 Å⁻¹ from it, and interpolated smoothly between the calculated directions. The conductivity mass is from the carriers' mean squared speed in those bands, by Boltzmann's weights. Their kT is set to two fifths of the phonons' energy, so that a parabolic band's current would be carried at that energy.", "For the coupling and the range of masses, a band is taken as a parabola in each direction, which understates α and the polaron's mass where it flattens further out. Where it doesn't reach the phonons' energy, the parabola is fitted where it comes nearest to that, and is rough. In the coupling, a split-off band counts by its Boltzmann factor at 300 K, or is left out if it's over 0.04 eV away and flat in some direction. A polaron's mass is the conductivity mass times the factor that Feynman's whole solution gives for the ellipsoid that best fits its band.", "With so narrow a calculated gap, ε∞ and a light band's mass can be far off, and the polarons' values with them.", "Spin–orbit coupling more than halves the gap in r²SCAN+rVV10, so these values, which leave it out, may be far off.", "The remaining notes are on the crystal's structure and ground state.", "Another structure of this formula, one from the Materials Project in space group C2/m too but with its atoms arranged differently, lies 26 meV per atom below the crystal."]}, "run_times": {"this_property": ["r²SCAN+rVV10 finite-difference Γ-point phonons with their ground state (6 atoms, 240 k-points): 57 s on 16 vCPUs (AMD EPYC).", "r²SCAN DFPT permittivity and Born charges with their ground state (6 atoms, 240 k-points, further k-points of its own for the field's response): 63 s on 16 vCPUs (AMD EPYC).", "r²SCAN+rVV10 single point with band energies, 2 runs (6 atoms, 160 k-points, bands at 197 k-points): 10 s each on 16 vCPUs (AMD EPYC).", "r²SCAN+rVV10 single point with band energies, 6 runs (6 atoms, 160 k-points): from 8 s (bands at 1 k-point) to 10 s (bands at 15 k-points) on 4 vCPUs (AMD EPYC), summing to 54 s.", "r²SCAN+rVV10 single point with band energies, 7 runs (6 atoms, 160 k-points, bands at 15 k-points): 7 to 41 s each on 4 vCPUs (Intel Xeon), summing to 2.4 min.", "Together these used 50 vCPU-minutes."]}}